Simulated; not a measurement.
{"formula": "BaAl3Ge", "space_group": "I4mm", "property": "electric field gradients and quadrupole couplings", "method": {"name": "r²SCAN", "program": "dft", "known_error": "In our tests on 74 crystals, 83 quadrupole couplings of various elements lay typically 10% from the measured ones, and within 25% four times in five, though small ones can be far off."}, "notes": ["The gradients are for atoms at rest. Vzz is the tensor's principal value of largest size. A coupling is the size of eQVzz/h, for the isotope's tabulated quadrupole moment Q (Stone, IAEA, INDC(NDS)-0833, 2021). A site's number counts its element's sites in the structure's order."], "caution": "Some of these results are doubtful; see the notes after them.", "values": {"sites": {"Ba": {"Vzz_1e21_V_per_m2": 2.88, "asymmetry": 0.0, "isotope": "137Ba", "quadrupole_coupling_size_MHz": 16.4, "highest_NQR_line_MHz": 8.21}, "Al1": {"Vzz_1e21_V_per_m2": 1.56, "asymmetry": 0.0, "Vzz_axis": "along c (towards a neighbouring Ge)", "isotope": "27Al", "quadrupole_coupling_size_MHz": 5.54, "highest_NQR_line_MHz": 1.66}, "Al2": {"Vzz_1e21_V_per_m2": 1.83, "asymmetry": 0.46, "Vzz_axis": "at right angles to c", "isotope": "27Al", "quadrupole_coupling_size_MHz": 6.5, "highest_NQR_line_MHz": 1.88}, "Ge": {"Vzz_1e21_V_per_m2": 1.88, "asymmetry": 0.0, "isotope": "73Ge", "quadrupole_coupling_size_MHz": 8.91, "highest_NQR_line_MHz": 1.49}}}, "structure": {"cell": {"a": 4.597, "c": 10.909}, "sites": [["Ba", "2a", 0, 0, 0], ["Al", "2a", 0, 0, 0.3719], ["Al", "4b", 0, 0.5, 0.2472], ["Ge", "2a", 0, 0, 0.6182]], "relaxed_in": "r²SCAN", "starting_structure": "a calculated one from the Alexandria database"}, "ground_state": {"method": "r²SCAN", "program": "dft", "energy_above_hull_meV_per_atom": 62, "magnetic_order": "none"}, "notes_on_the_results": {"notes": ["By Löwdin's projections, Al1's p orbital along the axis of Vzz holds 0.69 electrons, and the two across it 0.79 each on average; Al2's p orbital along the axis of Vzz holds 0.57 electrons, and the two across it 0.69 each on average. These counts move charge from anions to cations, so they compare only between sites with like neighbours, and to about 0.03 electron. In our tests an imbalance of under 0.2 electron followed the gradient poorly.", "At Ba and Ge, a coarser mesh of k-points may change the gradient by up to a quarter, or by 0.04 × 10²¹ V/m² where it is small."]}, "run_times": {"this_property": ["r²SCAN single point with electric field gradients (5 atoms, 3,888 k-points): 8 s on 16 vCPUs (AMD EPYC).", "r²SCAN single point with electric field gradients (5 atoms, 1,600 k-points): 15 s on 4 vCPUs (Intel Xeon).", "r²SCAN single point (5 atoms, 864 k-points): 16 s on 4 vCPUs (AMD EPYC).", "Together these used 4.2 vCPU-minutes."]}}